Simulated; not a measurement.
{"formula": "BaAgZnGe2", "space_group": "I-4m2", "property": "orbital make-up of the electronic states", "method": {"name": "r²SCAN, with Löwdin's projections of the states", "program": "our DFT code", "known_error": "In our tests on 61 crystals, our DFT code and VASP agreed within 0.05 eV on a centre and 1 point on a share nine times in ten, but another choice of orbitals often changes a share by 10 to 60% of itself, and typically moves a centre by 0.1 eV, or by 0.3 for an early metal's d and 0.7 for a metal's p."}, "notes": ["Our DFT code projects the states on free atoms' orbitals, made orthogonal by Löwdin's method, and our own script averages over energy, so counts and shares are approximate.", "A shell's centre is the mean energy of the middle 80% of its filled states, over all its element's atoms, and its marks are the means around their 10% and 90% points. Its count includes its share of the bonds, so a formally empty shell has one too.", "In our tests against measurement (in arXiv:1505.05245 and arXiv:2007.11150), r²SCAN put the d states of Zn and Cd 1.6 to 3.2 eV too high.", "Energies are from the Fermi level, and states are counted down to −12 eV, or −17 for Ba 5p, Zn 3d, Ge 4s and Ge 4p. A shell may have gaps between its marks, so its centre is a mean and needn't be a level. Weight in a distant band can pull a mark far out, and the centre too.", "Densities of states are of both spins, and are converged to about 5%, except beside narrow peaks and in dips. Those at the Fermi level are averaged over about 0.1 eV, so beside a steep edge they take in its tail.", "The rest of the states lies in shells that aren't named, such as most elements' outer s, or in no orbital, as between the atoms. Most metals' empty p shells aren't projected on, so their neighbours' counts and shares take in part of that weight.", "The empty d shell of Ba is projected on for the shares, and not for the counts.", "The d shell of Ba is wide enough to take in part of the neighbours' states, so its weight at the Fermi level can be too high.", "These states are calculated without spin–orbit coupling, which would split Ba 5p."], "values": {"filled_shells": {"Ba 5p": {"electrons_per_atom": 6.0, "centre_eV": -13.45, "lower_mark_eV": -13.7, "upper_mark_eV": -12.3}, "Ag 4d": {"electrons_per_atom": 9.8, "centre_eV": -5.06, "lower_mark_eV": -5.6, "upper_mark_eV": -3.9}, "Zn 3d": {"electrons_per_atom": 10.0, "centre_eV": -7.45, "lower_mark_eV": -7.7, "upper_mark_eV": -7.2}, "Ge 4s": {"electrons_per_atom": 1.6, "centre_eV": -8.43, "lower_mark_eV": -10.1, "upper_mark_eV": -3.2}, "Ge 4p": {"electrons_per_atom": 3.6, "centre_eV": -2.56, "lower_mark_eV": -6.6, "upper_mark_eV": -0.6}}, "states_at_the_fermi_level_per_eV_per_atom": 0.29, "mean_states_per_eV_per_atom_in_ranges_from_the_fermi_level": {"−1.5 to 0 eV": 0.43, "−0.3 to 0 eV": 0.31, "0 to 0.3 eV": 0.27, "0 to 1.5 eV": 0.27}, "shares_at_the_fermi_level_percent": {"Ge 4p": 55, "Ba 5d": 23, "Ag 4d": 5, "Ge 4s": 4, "Zn 3d": 1, "the rest": 12}, "states_at_the_fermi_level_per_eV_per_atom_of_its_element": {"Ba 5d": 0.33, "Ag 4d": 0.074, "Zn 3d": 0.01, "Ge 4s": 0.026, "Ge 4p": 0.4}}, "structure": {"cell": {"a": 4.547, "c": 10.805}, "sites": [["Ba", "2a", 0, 0, 0], ["Ag", "2c", 0, 0.5, 0.25], ["Zn", "2d", 0, 0.5, 0.75], ["Ge", "4e", 0, 0, 0.381]], "relaxed_in": "r²SCAN", "starting_structure": "a calculated one from the Open Quantum Materials Database"}, "ground_state": {"method": "r²SCAN", "program": "our DFT code", "energy_above_hull_meV_per_atom": 10, "magnetic_order": "none"}, "notes_on_the_results": {"notes": ["Within 1.5 eV of the Fermi level the density of states, per eV and atom and averaged over about 0.1 eV, is highest (0.62) at the lower end of that range. Within 1.5 eV of the Fermi level it is lowest (0.15) at +0.55 eV."]}, "run_times": {"this_property": ["Our DFT code, r²SCAN single point with density of states, 2 runs (5 atoms, 9×9×9 k-mesh, 16×16×16 k-mesh for the density of states): 49 to 51 s each on 4 vCPUs (AMD EPYC).", "Of these, the runs added for the analysis of the shells (methods run: r²SCAN) used 3.3 vCPU-minutes.", "Of these, the runs added for the analysis of the Fermi level (methods run: r²SCAN) used 3.4 vCPU-minutes.", "A calculation may also rest on runs that weren't added for it."]}}